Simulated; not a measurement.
{"formula": "Ca2Pt4Si3As", "space_group": "P-4m2", "property": "optical response and colour of a metal", "method": {"name": "r²SCAN", "program": "dft", "known_error": "In our tests on 21 metals, its reflectance near 633 nm missed the measured one by 4 percentage points in the median, but by 19 to 28 in copper, TiN and AuAl₂, and in an earlier test by 38 in VN."}, "notes": ["The spectrum is that of independent particles, without local fields or spin–orbit coupling. The free electrons' damping isn't calculated, but taken as 0.1 eV. The transitions between bands are smeared by 0.1 eV, and their lifetimes, which would smooth peaks and dips, are left out.", "A reflectance is a flat surface's at normal incidence, and the colour is that of its mirror reflection in daylight. They and ε are means over polarisations. The film is free-standing and has that mean ε, and the sunlight is AM1.5G. The sphere is far smaller than the wavelength, and a value for a range is a mean over photon energy.", "The lowest plasmon is taken as the first energy at which ε₁ rises through zero with an ε₂ under 2, or under 5 if that zero is sharp. The strongest peak of energy loss can lie far higher. Over 8 eV ε₁ often grazes zero, so the plasmon can be many eV wide, and another zero could have counted. Its energy hasn't been tested against measurement."], "structure": {"cell": {"a": 4.294, "c": 9.727}, "sites": [["Ca", "2g", 0, 0.5, 0.2532], ["Pt", "1a", 0, 0, 0], ["Pt", "1b", 0.5, 0.5, 0], ["Pt", "2g", 0, 0.5, 0.6306], ["Si", "1c", 0.5, 0.5, 0.5], ["Si", "2g", 0, 0.5, 0.876], ["As", "1d", 0, 0, 0.5]], "relaxed_in": "r²SCAN", "starting_structure": "a calculated one from the Alexandria database"}, "values": {"unscreened_plasma_energy_of_free_electrons_eV": 4.64, "least_unscreened_plasma_energy_over_polarisations_eV": 2.25, "polarisation_of_plasmon_and_onset": "across c", "lowest_plasmon_eV": 17.9, "interband_onset_eV": null, "reflectance_percent": {"450 nm": 50, "550 nm": 56, "633 nm": 64, "650 nm": 65}, "permittivity_at_633_nm": {"ε1": -8.5, "ε2": 13}, "interband_ε2": {"0.5 eV": 65, "0.75 eV": 46, "1 eV": 37, "1.25 eV": 32, "1.5 eV": 23, "2 eV": 13, "3 eV": 5.9, "5 eV": 6.3}, "plasmonic_quality_−ε1/ε2_at_633_nm": 0.64, "colour_CIELAB": {"L*": 80, "a*": 3, "b*": 8, "C*": 8}, "sunlight_absorbed_by_an_opaque_piece_percent": 36, "daylight_through_a_10_nm_film_percent": 36, "width_of_hyperbolic_range_eV": 0.0, "absorption_of_a_small_sphere_in_water_um2_per_um3": {"400 to 700 nm": 29, "700 to 1350 nm": 4.3}, "mean_interband_ε2_from_800_to_2500_nm": 38}, "ground_state": {"method": "r²SCAN", "program": "dft", "energy_above_hull_meV_per_atom": 62, "magnetic_order": "none"}, "notes_on_the_results": {"notes": ["The free electrons' plasma energy is 4.64 eV (5.5 across c and 2.3 along c). The plasmon is given for light polarised across c, where the crystal conducts best. That polarisation's ε₁ first rises through zero at 3.16 eV, but with an ε₂ of 5.9 that is too damped to count as a plasmon. The lowest zero that is sharp, or has little loss, is the plasmon at 17.90 eV.", "Up to 8 eV, the mean ε₂ of the transitions between bands has a local peak of 7.6 at 5.8 eV. For light polarised across c, the ε₂ of the transitions between bands is already over 1 at 0.3 eV, the lowest energy that is looked at, so no onset is given. A clear window, in which it stays under 1 just above the plasmon, is looked for only where the plasmon lies under 5 eV.", "Between 0.5 and 5 eV, a small sphere of it in water absorbs with its most prominent peak at 3.04 eV, where its cross-section for each volume is 49 μm² per μm³ and ε is −2.0 + 5.6i for the polarisation that absorbs most. The sphere's plasmon needs ε₁ near −3.5 and a small ε₂.", "From 0.3 eV, the lowest energy that is looked at, to 1.27 eV, ε₁ is negative for one polarisation and positive for another, and that is the widest of several such stretches. But to count as hyperbolic it has to be larger in size than ε₂ in both, and no such range is 0.05 eV wide. Within that stretch it comes nearest at 0.40 eV, where ε is −158 + 126i across c and 36 + 58i along c."]}, "run_times": {"this_property": ["r²SCAN single point with independent-particle optics (10 atoms, 300 k-points, 75-point k-mesh for the optics, 146 bands, k·p interpolation between the k-points): 66 s on 4 vCPUs (AMD EPYC)."]}}